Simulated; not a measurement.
{"formula": "GaHfSbO6", "space_group": "P4_2nm", "property": "effective masses", "method": {"name": "r²SCAN without spin–orbit coupling or phonons, as the bare bands' conductivity masses, averaged over each edge's carriers at 300 K", "program": "The DFT code and BoltzTraP2 26.3.1", "known_error": "In our tests against HSE06 with spin–orbit coupling, r²SCAN's mean masses were 8% off for the electrons of 12 semiconductors and 13% off for the holes of nine, which were mostly too light."}, "notes": ["A carrier's mass is the harmonic mean over directions.", "The distance to the next band is the least at one k-point, among the states within 0.1 eV of the edge.", "The remaining notes are on the crystal's structure and ground state.", "The gap in r²SCAN is typically 20 to 30% too narrow, by our tests."], "values": {"electron_mass_mₑ": 0.38, "electron_masses_by_direction_mₑ": {"in the ab plane": 0.39, "along c": 0.35}, "electron_density_of_states_mass_mₑ": 0.37, "effective_density_of_conduction_states_at_300_K_per_cm3": 5.6e+18, "conduction_bottom_at": "Γ", "distance_to_the_next_conduction_band_eV": 0.47, "hole_mass_mₑ": 1.8, "hole_masses_by_direction_mₑ": {"in the ab plane": 1.7, "along c": 2.0}, "hole_density_of_states_mass_mₑ": 1.8, "effective_density_of_valence_states_at_300_K_per_cm3": 5.8e+19, "valence_top_at": "Γ", "distance_to_the_next_valence_band_eV": 0.3}, "structure": {"cell": {"a": 4.693, "c": 9.307}, "sites": [["Ga", "2a", 0, 0, 0], ["Hf", "2a", 0, 0, 0.3317], ["Sb", "2a", 0, 0, 0.6669], ["O", "4c", 0.1878, 0.1878, 0.8328], ["O", "4c", 0.1988, 0.1988, 0.5064], ["O", "4c", 0.2002, 0.2002, 0.1621]], "relaxed_in": "r²SCAN", "starting_structure": "a calculated one from the Alexandria database"}, "ground_state": {"method": "r²SCAN", "program": "dft", "energy_above_hull_meV_per_atom": 35, "magnetic_order": "none"}, "run_times": {"this_property": ["r²SCAN single point with band energies, 2 runs (18 atoms, 75 k-points): 25 s (bands at 26 k-points) and 32 s (bands at 40 k-points) on 4 vCPUs (AMD EPYC).", "r²SCAN single point with band energies, 4 runs (18 atoms, 75 k-points): from 13 s (bands at 72 k-points) to 27 s (bands at 320 k-points) on 16 vCPUs (AMD EPYC), summing to 77 s.", "BoltzTraP2, band interpolation and Boltzmann transport (18 atoms, 3 bands, 182 irreducible k-points): 9 s on 4 vCPUs (Intel Xeon).", "Together these used 25 vCPU-minutes."]}}